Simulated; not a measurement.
{"formula": "BiFeIO6", "space_group": "P-31c", "property": "relaxed structure and formation energy", "method": {"name": "r²SCAN", "program": "dft", "known_error": "On oxides and halides in our tests, it missed measured formation enthalpies by 0.07 eV per atom and volumes by 1% on average. Its competing phases and elements may have used any of our builds. Put on one zero, their energies agreed within 0.13 meV per atom in nine of ten, but about one magnetic run in fifty ended in another state."}, "notes": ["A learned potential took the relaxation's first steps, and DFT finished it. No distortion of lower symmetry was looked for, except any that an order of spins or orbitals brings, so the crystal may be unstable against one.", "The values with spin–orbit coupling rest on a further run, with no atom moved and the spins started along c. All the others leave it out. In our tests on four compounds of Pb, formation energies lay 0.12 eV per atom below measured enthalpies on average without the coupling, and 0.03 below with it.", "The hull is built from a list of measured and predicted phases of these elements, in the same method. Most of those were relaxed by a learned potential and then loosely by DFT, which in a few left the potential's cell as it was.", "In our tests the cohesive energies of 22 transition metals missed by 0.4 eV per atom on average, and a compound carries its elements' errors in proportion.", "Without spin–orbit coupling, which lowers free atoms of Tl, Pb, Bi and Po, the cohesive energy is too high.", "Our list of phases has no other structure of this formula, so none was compared.", "With spin–orbit coupling a gap in r²SCAN is usually too narrow, so it needn't be nearer the real one than the gap without.", "r²SCAN can choose the wrong magnetic order, or give one to a crystal that really has none."], "caution": "Some of these results are doubtful; see the notes after them.", "values": {"formation_energy_eV_per_atom": -0.896, "energy_above_hull_meV_per_atom": 104, "cohesive_energy_eV_per_atom": 3.7, "band_gap_eV": 0.65, "gap_is_direct": false, "least_direct_gap_eV": 0.74, "density_g_per_cm3": 6.76, "volume_Å3_per_atom": 13.32, "magnetic_order": "antiferromagnetic", "kind_of_order_is_decided_in_this_method": true, "net_moment_μB_per_formula_unit": 0.0, "formation_energy_with_spin_orbit_eV_per_atom": -0.828, "band_gap_with_spin_orbit_eV": 0.46, "dimensions_of_bonding": 3, "is_polar": false, "nearest_neighbours_Å": {"I–O": 1.97, "Fe–O": 2.03, "Bi–O": 2.39}, "neighbours": {"Bi": "6 O at 2.39 Å [BiO₆ octahedron]", "Fe": "6 O at 2.03 Å [FeO₆ octahedron, angles 79 to 94°]", "I": "6 O at 1.97 Å [IO₆ octahedron, angles 82 to 93°]", "O": "1 I at 1.97 Å, 1 Fe at 2.03 Å (I–O–Fe 99°) and 1 Bi at 2.39 Å"}, "shortest_distances_of_other_pairs_Å": {"Bi–Fe": 3.93}, "lowest_mixture_of_other_formulas": [{"formula": "BiO(IO3)", "space_group": "Pca2_1", "share_of_atoms": 0.667, "formation_energy_eV_per_atom": -0.788, "structure_is_from": "the Materials Project"}, {"formula": "FeO2", "space_group": "P4_2/mnm", "share_of_atoms": 0.333, "formation_energy_eV_per_atom": -1.422, "structure_is_from": "our own calculations"}], "energy_above_that_mixture_meV_per_atom": 104}, "structure": {"cell": {"a": 5.285, "c": 9.913}, "sites": [["Bi", "2b", 0, 0, 0], ["Fe", "2c", "1/3", "2/3", 0.25], ["I", "2d", "2/3", "1/3", 0.25], ["O", "12i", 0.0075, 0.3698, 0.6409]], "relaxed_in": "r²SCAN", "before_relaxation": {"source": "a calculated one from the Alexandria database", "space_group": "P-31c", "cell": {"a": 5.373, "c": 9.842}, "sites": [["Bi", "2b", 0, 0, 0], ["Fe", "2c", "1/3", "2/3", 0.25], ["I", "2d", "2/3", "1/3", 0.25], ["O", "12i", 0.0298, 0.381, 0.6402]]}}, "notes_on_the_results": {"notes": ["Through its 6 O, Bi shares corners with 6 Fe and 6 I. Through its 6 O, Fe shares edges with 3 I, and corners with 6 Bi. Through its 6 O, I shares edges with 3 Fe, and corners with 6 Bi.", "The formation energy is relative to rhombohedral Bi, ferromagnetic bcc Fe, solid I₂ and O₂ molecules.", "The band gap is indirect, from a point near k = (0.18, 0.18, 0.24) to a point near k = (0.33, 0.33, 0.47). The least direct gap lies at M. Here k is in the reciprocal axes of the conventional cell.", "Spin–orbit coupling changes the gap by at most a third, and on average narrows the direct gaps by under a third of the least one, so the bands are taken not to be inverted by it.", "Without a U, the gap in r²SCAN of a compound with moments on an open d shell can be several times too narrow."]}, "run_times": {"relaxation_and_ground_state": ["The learned potential PET-OMat, first guess at the structure, which DFT may not use (18 atoms): 11 s on 4 vCPUs (AMD EPYC).", "r²SCAN single point, 7 runs (18 atoms): from 9 s (75 k-points, light settings) to 23 s (100 k-points, spin-polarised, light settings) on 4 vCPUs (Intel Xeon), summing to 2.2 min.", "r²SCAN single point, 8 runs (spin-polarised): from 6 s (18 atoms, 192 k-points) to 32 s (36 atoms, 90 k-points) on 16 vCPUs, summing to 2.8 min.", "r²SCAN relaxation, 2 runs (spin-polarised, 8 steps): 8 s (18 atoms, 75 k-points) and 24 s (36 atoms, 54 k-points) on 16 vCPUs (AMD EPYC).", "r²SCAN single point with band energies, 3 runs (18 atoms, 196 k-points, spin-polarised): from 31 s (bands at 74 k-points) to 32 s (bands at 24 k-points) on 16 vCPUs (Intel Xeon), summing to 95 s.", "r²SCAN single point with band energies (18 atoms, 75 k-points, bands at 11 k-points, spin-polarised): 37 s on 4 vCPUs (Intel Xeon).", "r²SCAN+SOC single point with band energies, 2 runs (18 atoms, 75 k-points): 13 s (bands at 11 k-points) and 31 s (with a search for the band edges over many further k-points) on 16 vCPUs.", "Together these used 1.7 vCPU-hours."]}}